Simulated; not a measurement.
{"formula": "VO(PO4)", "space_group": "P4/n", "property": "band gap", "method": {"name": "HSE06, without phonons or spin–orbit coupling, but for the values that name the coupling", "program": "dft", "known_error": "In our tests on 25 oxides of early transition metals to which it gave 2 to 4 eV, HSE06 missed the measured gap, mostly an edge of absorption, by 0.4 eV on average, and was usually too wide."}, "values": {"band_gap_eV": 3.1, "gap_type": "indirect", "valence_top_at": "Γ", "conduction_bottom_at": "M", "least_direct_gap_eV": 3.38, "least_direct_gap_at": "Γ", "band_gap_with_spin_orbit_eV": 3.1}, "structure": {"origin_choice": 2, "cell": {"a": 6.16, "c": 4.156}, "sites": [["V", "2c", 0.25, 0.25, 0.1235], ["P", "2a", 0.25, 0.75, 0], ["O", "2c", 0.25, 0.25, 0.7458], ["O", "8g", 0.0487, 0.7272, 0.7844]], "relaxed_in": "r²SCAN+rVV10", "starting_structure": "a calculated one from the Materials Project"}, "ground_state": {"method": "r²SCAN+rVV10", "program": "dft", "energy_above_hull_meV_per_atom": 21, "band_gap_eV": 1.84, "magnetic_order": "none"}, "notes_on_the_results": {"notes": ["Spin–orbit coupling doesn't change the gap in r²SCAN on this structure, and so is taken not to change HSE06's.", "The remaining notes are on the crystal's structure and ground state.", "The crystal lies 21 meV per atom above another structure of this formula, one from the Materials Project in space group P4/n too but with its atoms arranged differently."]}, "run_times": {"this_property": ["HSE06 single point with band energies (14 atoms, 54 k-points, bands at 1 k-point): 11 s on 16 vCPUs (AMD EPYC).", "r²SCAN single point, 2 runs (14 atoms): 3 s (54 k-points) and 8 s (216 k-points) on 4 vCPUs (AMD EPYC).", "r²SCAN single point with band energies, 2 runs (14 atoms, 54 k-points): 4 s (bands at 6 k-points) and 7 s (bands at 67 k-points) on 4 vCPUs (AMD EPYC).", "r²SCAN+SOC single point with band energies (14 atoms, 54 k-points, with a search for the band edges): 38 s on 16 vCPUs (AMD EPYC).", "Together these used 15 vCPU-minutes.", "Of these, the runs added for a study of the band edges with spin–orbit coupling used 12 vCPU-minutes."]}}